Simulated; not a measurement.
{"formula": "MnWO3", "space_group": "R-3", "property": "effective masses", "method": {"name": "r²SCAN+U without spin–orbit coupling or phonons, as the bare bands' conductivity masses, averaged over each edge's carriers at 300 K", "program": "The DFT code and BoltzTraP2 26.3.1", "known_error": "We have no test on magnets, whose masses depend strongly on the functional and the U."}, "notes": ["A carrier's mass is the harmonic mean over directions.", "The distance to the next band is the least at one k-point, among the states within 0.1 eV of the edge.", "A density-of-states mass is that of one band with both spins which would hold as many carriers.", "Spin–orbit coupling on its heavy atoms can change the masses markedly.", "The moments are held in their order, which a real crystal may have lost at 300 K. Another order, even of nearly the same energy, can halve or double a heavy mass.", "These masses can depend strongly on the U, and with the same U two codes differed by a quarter in one of our tests. Real carriers in such a crystal may hop as small polarons, which are left out.", "Coordinates of k are in the reciprocal axes of the conventional cell.", "The remaining notes are on the crystal's structure and ground state.", "The gap in r²SCAN+U may be too narrow, but a U on Mo or W can also open a gap in a crystal that is really a metal.", "The magnetic orders were compared without spin–orbit coupling, which is strong on W, and can change which is lowest.", "r²SCAN+U can choose the wrong magnetic order, or give one to a crystal that really has none."], "caution": "The crystal's structure or ground state is in some doubt; see the notes after the results.", "values": {"electron_mass_mₑ": 1.3, "electron_masses_by_direction_mₑ": {"in the ab plane": 1.2, "along c": 1.6}, "electron_density_of_states_mass_mₑ": 0.75, "effective_density_of_conduction_states_at_300_K_per_cm3": 1.6e+19, "conduction_bottom_at": "Γ", "distance_to_the_next_conduction_band_of_its_spin_eV": 0.37, "distance_to_the_conduction_bottom_of_the_other_spin_eV": 0.92, "hole_mass_mₑ": 3.0, "hole_masses_by_direction_mₑ": {"in the ab plane": 2.3, "along c": 7.7}, "hole_density_of_states_mass_mₑ": 6.3, "effective_density_of_valence_states_at_300_K_per_cm3": 4e+20, "valence_top_at": "near k = (0.12, 0, 0.71)", "distance_to_the_next_valence_band_of_its_spin_eV": 0.0, "distance_to_the_valence_top_of_the_other_spin_eV": 0.97}, "structure": {"cell": {"a": 5.274, "c": 14.649}, "sites": [["Mn", "6c", 0, 0, 0.1366], ["W", "6c", 0, 0, 0.3445], ["O", "18f", 0.015, 0.3105, 0.2543]], "relaxed_in": "r²SCAN+U (U = 1.7 eV on Mn and 3 eV on W)", "starting_structure": "a calculated one from the Open Quantum Materials Database"}, "ground_state": {"method": "r²SCAN+U", "program": "dft", "energy_above_hull_meV_per_atom": 140, "magnetic_order": "ferrimagnetic"}, "notes_on_the_results": {"notes": ["The remaining notes are on the crystal's structure and ground state.", "The lowest calculated mixture of competing phases rests on the fitted energy of W, with which that metal's compounds are usually off by 0.1 eV for each of its atoms, and seldom by over 0.3. Alloys and other metal-rich compounds of W are left out in r²SCAN+U, and one of them might lower the mixture.", "A U works against bonds between atoms of Mo or W, and favours moments in their place: in our tests with r²SCAN, it removed the pairs of MoO₂'s measured structure, and took the real La₂Mo₂O₇ from 9 to 67 meV per atom above the hull. Here such atoms have moments and lie near enough to bond, so those moments, the structure and any gap may be false, and the crystal may seem more stable than it is."]}, "run_times": {"this_property": ["r²SCAN+U single point with band energies, 5 runs (10 atoms, 7×7×7 k-mesh, spin-polarised): from 10 s (bands at 78 k-points) to 18 s (bands at 320 k-points) on 16 vCPUs (AMD EPYC), summing to 73 s.", "r²SCAN+U single point with band energies (10 atoms, 7×7×7 k-mesh, bands at 1 k-point, spin-polarised): 16 s on 4 vCPUs (AMD EPYC).", "BoltzTraP2, band interpolation and Boltzmann transport (10 atoms, 4 bands, 602 irreducible k-points): 9 s on 4 vCPUs (AMD EPYC).", "Together these used 21 vCPU-minutes."]}}